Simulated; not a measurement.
{"formula": "LaYNi4Sn2", "space_group": "P-6m2", "property": "plasma frequency and Fermi velocity", "method": {"name": "r²SCAN", "program": "The DFT code and BoltzTraP2 26.3.1", "known_error": "In our tests on 28 metals, its plasma frequencies missed the measured ones by 13% in the median and were mostly too high, most of all in the magnets Fe and FeSn, at 1.7 and 2.6 times the measured."}, "notes": ["BoltzTraP2 interpolated the bands from 288 irreducible k-points. The sums over the Fermi surface are at 300 K, without spin–orbit coupling. The plasma frequency is Drude's, unscreened. All electrons are taken to have one mean free path λ, which isn't calculated. Correlations that make electrons heavier are left out."], "structure": {"cell": {"a": 4.349, "c": 9.207}, "sites": [["La", "1a", 0, 0, 0], ["Y", "1d", "1/3", "2/3", 0.5], ["Ni", "2g", 0, 0, 0.3237], ["Ni", "2h", "1/3", "2/3", 0.1996], ["Sn", "2i", "2/3", "1/3", 0.263]], "relaxed_in": "r²SCAN", "starting_structure": "a calculated one from the Open Quantum Materials Database"}, "values": {"plasma_frequency_eV": 4.65, "rms_fermi_velocity_1e5_m_per_s": 4.77, "resistivity_times_mean_free_path_1e-16_ohm_m2": 11.9, "lowest_plasma_frequency_eV": 3.79, "highest_plasma_frequency_eV": 5.02, "resistivity_times_mean_free_path_along_best_axis_1e-16_ohm_m2": 10.3, "resistivity_times_mean_free_path_along_worst_axis_1e-16_ohm_m2": 17.1}, "ground_state": {"method": "r²SCAN", "program": "dft", "energy_above_hull_meV_per_atom": 71, "magnetic_order": "none"}, "notes_on_the_results": {"notes": ["The plasma frequency is 5.02 eV in the ab plane and 3.79 along c, with a root mean square of 4.65. On their own k-mesh, these sums have 0.68 states per eV and atom at the Fermi level.", "The resistivity times λ is 10.3 × 10⁻¹⁶ Ω m² in the ab plane and 17.1 along c, with a harmonic mean of 11.9."]}, "run_times": {"this_property": ["r²SCAN single point with band energies, 2 runs (8 atoms, 405 k-points): 21 s (bands at 48 k-points) and 36 s (bands at 108 k-points) on 4 vCPUs (AMD EPYC).", "r²SCAN single point with band energies, 3 runs (8 atoms, 405 k-points): from 16 s (bands at 288 k-points) to 23 s (bands at 320 k-points) on 16 vCPUs (AMD EPYC), summing to 60 s.", "BoltzTraP2, band interpolation and Boltzmann transport, 3 runs (8 atoms, 7 bands): from 5 s (288 irreducible k-points) to 6 s (108 irreducible k-points) on 4 vCPUs (AMD EPYC), summing to 17 s.", "Together these used 21 vCPU-minutes."]}}